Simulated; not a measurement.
{"formula": "Ba2CoO4", "space_group": "Pnma", "property": "Raman spectrum", "method": {"name": "harmonic modes at Γ, from force constants by displacements in r²SCAN+U", "program": "The DFT code, with our own scripts for the modes and their symmetries", "known_error": "In our tests on 11 magnets with a gap, ten of them with a U, half of 62 measured Raman lines were met within 1.2%, and nine in ten within 3.8%."}, "notes": ["Only a few kinds of bond are examined in naming a mode's motion, so it may also stretch others.", "At third order the DFT code takes a magnet only in a GGA without a U, whose gap is usually far too narrow, and the response may then be several times too large.", "The magnetic order has less symmetry than the atoms, and the modes are averaged over its domains, so any splitting that it causes is left out.", "Scattering by magnons is left out.", "Wavevectors q are in the reciprocal axes of the conventional cell.", "The remaining notes are on the crystal's structure and ground state.", "In our tests on oxides, the gap in r²SCAN with a U missed measured ones by 0.5 eV on average, and was about as often too wide as too narrow.", "r²SCAN+U can choose the wrong magnetic order, or give one to a crystal that really has none."], "caution": "Some of these results are doubtful; see the notes after them.", "values": {"lines_allowed_by_symmetry": 42, "strongest_line_cm-1": null, "strongest_line_percent_of_area": null, "strongest_line_efficiency_1e-9_per_cm_per_sr": null, "total_efficiency_1e-9_per_cm_per_sr": null, "lines": [{"frequency_cm-1": 45, "symmetry": "B3g", "kinetic_energy_and_motion": "O 88%; turns CoO₄ groups"}, {"frequency_cm-1": 53, "symmetry": "Ag", "kinetic_energy_and_motion": "Ba 72%, O 23%"}, {"frequency_cm-1": 58, "symmetry": "B1g", "kinetic_energy_and_motion": "Ba 89%"}, {"frequency_cm-1": 60, "symmetry": "B2g", "kinetic_energy_and_motion": "Ba 91%"}, {"frequency_cm-1": 63, "symmetry": "B3g", "kinetic_energy_and_motion": "Ba 75%, O 25%"}, {"frequency_cm-1": 74, "symmetry": "B1g", "kinetic_energy_and_motion": "Ba 60%, O 28%"}, {"frequency_cm-1": 85, "symmetry": "Ag", "kinetic_energy_and_motion": "Ba 88%"}, {"frequency_cm-1": 87, "symmetry": "B3g", "kinetic_energy_and_motion": "Ba 95%"}, {"frequency_cm-1": 88, "symmetry": "Ag", "kinetic_energy_and_motion": "Ba 97%"}, {"frequency_cm-1": 91, "symmetry": "B2g", "kinetic_energy_and_motion": "Ba 91%"}, {"frequency_cm-1": 101, "symmetry": "Ag", "kinetic_energy_and_motion": "Ba 78%"}, {"frequency_cm-1": 117, "symmetry": "B1g", "kinetic_energy_and_motion": "O 80%, Ba 19%; turns CoO₄ groups"}, {"frequency_cm-1": 119, "symmetry": "B2g", "kinetic_energy_and_motion": "Ba 83%"}, {"frequency_cm-1": 128, "symmetry": "B3g", "kinetic_energy_and_motion": "O 58%, Co 36%; shifts CoO₄ groups"}, {"frequency_cm-1": 130, "symmetry": "B1g", "kinetic_energy_and_motion": "O 48%, Co 29%, Ba 22%; shifts CoO₄ groups"}, {"frequency_cm-1": 135, "symmetry": "B2g", "kinetic_energy_and_motion": "Ba 70%, O 19%"}, {"frequency_cm-1": 136, "symmetry": "Ag", "kinetic_energy_and_motion": "O 46%, Ba 37%, Co 17%"}, {"frequency_cm-1": 154, "symmetry": "B2g", "kinetic_energy_and_motion": "O 72%, Ba 18%; turns CoO₄ groups"}, {"frequency_cm-1": 155, "symmetry": "B3g", "kinetic_energy_and_motion": "O 80%; turns CoO₄ groups"}, {"frequency_cm-1": 156, "symmetry": "Ag", "kinetic_energy_and_motion": "O 56%, Co 34%; shifts CoO₄ groups"}, {"frequency_cm-1": 163, "symmetry": "B2g", "kinetic_energy_and_motion": "Ba 34%, Co 33%, O 32%; shifts CoO₄ groups"}, {"frequency_cm-1": 172, "symmetry": "B1g", "kinetic_energy_and_motion": "O 91%; turns CoO₄ groups"}, {"frequency_cm-1": 184, "symmetry": "Ag", "kinetic_energy_and_motion": "O 52%, Co 33%, Ba 15%; shifts CoO₄ groups"}, {"frequency_cm-1": 201, "symmetry": "B2g", "kinetic_energy_and_motion": "O 49%, Co 44%; shifts CoO₄ groups"}, {"frequency_cm-1": 261, "symmetry": "Ag", "kinetic_energy_and_motion": "O 89%; bends CoO₄ groups"}, {"frequency_cm-1": 271, "symmetry": "B1g", "kinetic_energy_and_motion": "O 100%; bends CoO₄ groups"}, {"frequency_cm-1": 278, "symmetry": "B3g", "kinetic_energy_and_motion": "O 98%; bends CoO₄ groups"}, {"frequency_cm-1": 279, "symmetry": "B2g", "kinetic_energy_and_motion": "O 90%; bends CoO₄ groups"}, {"frequency_cm-1": 306, "symmetry": "B1g", "kinetic_energy_and_motion": "O 69%, Co 28%; bends CoO₄ groups"}, {"frequency_cm-1": 309, "symmetry": "Ag", "kinetic_energy_and_motion": "O 79%, Co 20%; bends CoO₄ groups"}, {"frequency_cm-1": 313, "symmetry": "B3g", "kinetic_energy_and_motion": "O 74%, Co 25%; bends CoO₄ groups"}, {"frequency_cm-1": 318, "symmetry": "B2g", "kinetic_energy_and_motion": "O 85%; bends CoO₄ groups"}, {"frequency_cm-1": 357, "symmetry": "Ag", "kinetic_energy_and_motion": "O 82%, Co 16%; bends CoO₄ groups"}, {"frequency_cm-1": 365, "symmetry": "B2g", "kinetic_energy_and_motion": "O 86%; bends CoO₄ groups"}, {"frequency_cm-1": 605, "symmetry": "Ag", "kinetic_energy_and_motion": "O 78%, Co 22%; stretches Co–O antisymmetrically"}, {"frequency_cm-1": 618, "symmetry": "B2g", "kinetic_energy_and_motion": "O 79%, Co 21%; stretches Co–O antisymmetrically"}, {"frequency_cm-1": 647, "symmetry": "B1g", "kinetic_energy_and_motion": "O 75%, Co 25%; stretches Co–O antisymmetrically"}, {"frequency_cm-1": 650, "symmetry": "B3g", "kinetic_energy_and_motion": "O 76%, Co 24%; stretches Co–O antisymmetrically"}, {"frequency_cm-1": 671, "symmetry": "Ag", "kinetic_energy_and_motion": "O 76%, Co 24%; stretches Co–O antisymmetrically"}, {"frequency_cm-1": 681, "symmetry": "B2g", "kinetic_energy_and_motion": "O 79%, Co 21%; stretches Co–O antisymmetrically"}, {"frequency_cm-1": 718, "symmetry": "Ag", "kinetic_energy_and_motion": "O 98%; stretches Co–O symmetrically"}, {"frequency_cm-1": 723, "symmetry": "B2g", "kinetic_energy_and_motion": "O 96%; stretches Co–O"}], "optical_modes_by_where_symmetry_allows_them": {"Raman": "13Ag + 8B1g + 13B2g + 8B3g", "infrared": "12B1u + 7B2u + 12B3u", "neither Raman nor infrared": "8Au"}}, "structure": {"cell": {"a": 7.633, "b": 5.878, "c": 10.494}, "sites": [["Ba", "4c", 0.0111, 0.25, 0.1905], ["Ba", "4c", 0.3514, 0.25, 0.9223], ["Co", "4c", 0.2761, 0.25, 0.5775], ["O", "4c", 0.0089, 0.25, 0.9162], ["O", "4c", 0.1912, 0.25, 0.4166], ["O", "8d", 0.1838, 0.0015, 0.6483]], "relaxed_in": "r²SCAN+U (U = 2.3 eV on Co)", "starting_structure": "a calculated one from the Materials Project"}, "ground_state": {"method": "r²SCAN+U", "program": "dft", "energy_above_hull_meV_per_atom": 0, "magnetic_order": "antiferromagnetic"}, "notes_on_the_results": {"notes": ["The run for the Raman lines' strengths gave no result.", "Its harmonic spectrum, by frozen waves, leaves it unsettled whether any mode is imaginary. The lowest came out at 10i cm⁻¹ at q = (0, 0, 1/4)."]}, "run_times": {"this_property": ["r²SCAN+U finite-difference Γ-point phonons with their ground state (56 atoms, 24 k-points, spin-polarised): 5.9 h on 16 vCPUs (AMD EPYC).", "PBEsol single point (56 atoms, 12 k-points, spin-polarised): 17 s on 16 vCPUs (AMD EPYC).", "PBEsol DFPT Raman tensors and χ⁽²⁾ with their ground state, stopped by an error (56 atoms, 18 k-points, spin-polarised): 36 min on 16 vCPUs (AMD EPYC).", "Together these used 104 vCPU-hours."]}}